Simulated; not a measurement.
{"formula": "Ba2WO5", "space_group": "Pnma", "property": "Seebeck coefficient against doping and temperature", "of": {"carriers": "holes"}, "method": {"name": "Boltzmann equation at a constant relaxation time, on HSE06's bands with spin–orbit coupling, as our own script fitted them to its levels and r²SCAN's", "program": "The DFT code and BoltzTraP2 26.3.1", "known_error": "In our only tests with gaps over 1 eV in r²SCAN, on three oxides and TiCoSb, whose gaps reach 2.2 eV, it fell short of all 14 measured coefficients, typically by a third. Our checks add no k-points between the lines that a note describes, so a value can occasionally be off by several times what they show, above all where many bands cross near an edge, as in a supercell."}, "notes": ["Each mass is that of one parabolic band with as many holes and the same conductivity or Seebeck coefficient.", "The values without an axis are for grains of all orientations side by side.", "While one sign of carrier conducts, the coefficient depends on how the relaxation time changes with energy, and not on its length. The second set of values has scattering in proportion to the density of states, which in doped crystals missed measurements by more, nearly always falling short, and sometimes had the wrong sign.", "Doping only moves the Fermi level in the static crystal's bands, which is crude at 10²¹ per cm³. Phonon drag and polarons are left out, and whether the crystal can be so doped or so heated isn't calculated.", "The remaining notes are on the crystal's structure and ground state.", "In a wide-gap oxide of Ti, V, Nb, Ta, Mo or W, the gap in r²SCAN is typically 0 to 15% below the measured edge of absorption, by our tests."], "caution": "Some of these results are doubtful; see the notes after them.", "structure": {"cell": {"a": 7.422, "b": 5.736, "c": 11.533}, "sites": [["Ba", "4c", 0.0218, 0.25, 0.2144], ["Ba", "4c", 0.3229, 0.25, 0.9157], ["W", "4c", 0.322, 0.25, 0.5657], ["O", "4a", 0, 0, 0], ["O", "4c", 0.225, 0.25, 0.4092], ["O", "4c", 0.4734, 0.25, 0.6947], ["O", "8d", 0.1768, 0.0104, 0.6143]], "relaxed_in": "r²SCAN", "starting_structure": "a calculated one from the Materials Project"}, "values": {"net_doping_per_cm3": [1e+18, 1e+19, 1e+20, 1e+21], "seebeck_coefficient_microvolt_per_K": {"300 K": [759, 561, 363, 168], "600 K": [813, 614, 416, 217], "900 K": [844, 645, 447, 248]}, "seebeck_coefficient_with_scattering_by_density_of_states_microvolt_per_K": {"300 K": [724, 526, 329, 139], "600 K": [800, 602, 404, 209], "900 K": [859, 661, 463, 269]}, "seebeck_coefficient_by_axis_microvolt_per_K": {"a": {"300 K": [776, 578, 379, 181], "600 K": [811, 613, 414, 212], "900 K": [827, 628, 429, 228]}, "b": {"300 K": [750, 551, 354, 160], "600 K": [814, 616, 418, 221], "900 K": [858, 659, 461, 264]}, "c": {"300 K": [null, null, null, null], "600 K": [810, 612, 414, 214], "900 K": [834, 636, 437, 237]}}, "conductivity_over_relaxation_time_1e18_per_ohm_m_s": {"300 K": [0.0048, 0.048, 0.48, 4.4], "600 K": [0.0032, 0.032, 0.32, 3.0], "900 K": [0.0024, 0.024, 0.24, 2.3]}, "conductivity_over_relaxation_time_by_axis_1e18_per_ohm_m_s": {"a": {"300 K": [0.0044, 0.044, 0.44, 4.3], "600 K": [0.0032, 0.032, 0.31, 3.0], "900 K": [0.0023, 0.023, 0.23, 2.1]}, "b": {"300 K": [0.0074, 0.073, 0.73, 6.4], "600 K": [0.0048, 0.048, 0.47, 4.4], "900 K": [0.0037, 0.037, 0.37, 3.5]}, "c": {"300 K": [null, null, null, null], "600 K": [0.0018, 0.018, 0.18, 1.7], "900 K": [0.0013, 0.013, 0.13, 1.2]}}, "fermi_level_below_the_valence_band_top_eV": {"300 K": [-0.17, -0.11, -0.05, 0.01], "600 K": [-0.4, -0.28, -0.16, -0.04], "900 K": [-0.64, -0.46, -0.28, -0.1]}, "conductivity_mass_in_electron_masses": {"300 K": [5.8, 5.8, 5.9, 6.5], "600 K": [8.7, 8.7, 8.8, 9.4], "900 K": [12, 12, 12, 12]}, "seebeck_mass_in_electron_masses": {"300 K": [7.8, 7.8, 7.8, 7.2], "600 K": [5.9, 5.9, 5.9, 5.5], "900 K": [5.0, 5.0, 5.0, 4.8]}, "highest_power_factor_over_relaxation_time_1e10_W_per_m_K2_s": {"300 K": 12, "600 K": 14, "900 K": 14}, "doping_at_that_power_factor_per_cm3": {"300 K": 9e+20, "600 K": 1e+21, "900 K": 1e+21}, "seebeck_coefficient_at_that_power_factor_microvolt_per_K": {"300 K": 181, "600 K": 217, "900 K": 248}, "gap_of_these_bands_eV": 4.25}, "ground_state": {"method": "r²SCAN", "program": "dft", "energy_above_hull_meV_per_atom": 0, "magnetic_order": "none"}, "notes_on_the_results": {"notes": ["The holes are so heavy that they may hop rather than move in bands, which the calculation assumes.", "The bands are r²SCAN's, corrected by a fit to HSE06's own levels at 35 k-points. Near the edges the fit misses a point that is left out of it by about 3 meV, on average.", "The bands have a gap of 4.25 eV, against a gap of 3.23 eV in r²SCAN with spin–orbit coupling.", "Within 0.3 eV of their top, the valence bands have maxima at a point near k = (0, 0.36, 0) (2 valleys), at the zone-boundary point k = (0, 0.5, 0.5) (one valley, 0.02 eV lower), at the zone-boundary point k = (0.5, 0, 0.5) (one valley, shared by 2 bands, 0.05 eV lower), at the zone-boundary point k = (0.5, 0, 0.5) (one valley, shared by 2 bands, 0.09 eV lower) and further off at other points. Here k is in the reciprocal axes of the conventional cell. Valleys with a barrier of under 15 meV between them count as one. Where two bands cross, the interpolation can make the crossing look like a valley.", "The sums count the calculated bands' states within 1.2 eV of the band edges, with BoltzTraP2's limit on the Fermi function's argument (fd._FD_XMAX) set to 60. For the second set, our script finds the mean squared velocity at each energy in bins of 0.005 meV, on up to eight randomly shifted k-meshes.", "BoltzTraP2 interpolated the bands from 657 k-points that symmetry leaves distinct, and misses further points near the edges by about 1 meV. The crystal's lattice planes lie up to 11.5 Å apart, so each k-point near a band edge was put on a line of 16 across the zone, at right angles to those planes. As a check, the sums were repeated with lines of half as many, and with a Fourier series that is smoother from one line to the next, each time with other random shifts. That changes the given tables of Seebeck coefficients and conductivities by 5% or less, with a coefficient's size taken as at least 86 μV/K and at most 500. Any that it changes by over 5%, or doesn't give, is null, as is an axis's coefficient wherever its conductivity is. So is any mass or power factor that rests on one, or itself changes by over 10%, or whose best doping isn't settled.", "The highest power factor is sought among the dopings of 10¹⁷ to 10²¹ per cm³ that give the coefficient the carriers' own sign, and leave the Fermi level within 0.5 eV of the gap. At 600 and 900 K it is still rising at one of those limits."]}, "run_times": {"this_property": ["r²SCAN+SOC single point with band energies, 17 runs (32 atoms, 16 k-points): from 27 s (bands at 8 k-points) to 3.9 min (bands at 55 k-points) on 16 vCPUs, summing to 30 min.", "Gaussian-process model of a hybrid's correction to the bands, 3 runs: 2 to 3 s each on 4 vCPUs (Intel Xeon), summing to 7 s.", "HSE06+SOC single point with band energies, 5 runs (32 atoms, 8 k-points, bands at 6 k-points, light settings): 2.2 to 2.5 min each on 32 vCPUs (AMD EPYC), summing to 12 min.", "BoltzTraP2, band interpolation and Boltzmann transport, 3 runs (32 atoms, 30 bands): from 22 s to 33 s (both of those: 657 irreducible k-points) on 4 vCPUs (AMD EPYC), summing to 82 s.", "BoltzTraP2, band interpolation and search for valleys (32 atoms, 30 bands, 224 irreducible k-points): 3 s on 4 vCPUs (AMD EPYC).", "Together these used 14 vCPU-hours."]}}